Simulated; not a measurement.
{"formula": "HfTi3N4", "space_group": "Pm-3m", "property": "dilute substitutional solute", "of": {"solute": "Si"}, "method": {"name": "r²SCAN supercell, relaxed in a fixed cell and corrected for its strain", "program": "dft", "known_error": "In pure non-magnetic metals, plain r²SCAN missed 22 measured heats of solution by 0.13 eV on average and up to 0.5, 32 changes of volume by 0.6 Å³ and up to 3.8, with transition metals' the worst, and 18 bindings with a vacancy by 0.07 eV and up to 0.2, and all three heats at saturation were 0.3 to 0.7 eV too high; no compound was checked."}, "notes": ["One atom of Si took the place of one of Hf or Ti or N in a supercell of 72 atoms that repeats every 9.7 Å, and the atoms were relaxed in the fixed cell. Each of four unlike sites was calculated.", "No site between the atoms was calculated. Each relaxation kept its starting symmetry, so a lower form with less would have been missed. Zero-point motion and the entropy of vibrations are left out.", "An element's sites are numbered in the order in which the structure lists them.", "The values leave out spin–orbit coupling."], "caution": "Some of these results are doubtful; see the notes after them.", "values": {"replaces": "Hf", "heat_of_solution_from_its_element_eV": 1.61, "chemical_potential_of_the_replaced_atom_for_that_heat_from_its_element_eV": -2.08, "heat_of_solution_at_saturation_eV": 2.12, "change_of_volume_Å3_per_solute_atom": -9.7}, "structure": {"cell": {"a": 4.325}, "sites": [["Hf", "1a", 0, 0, 0], ["Ti", "3c", 0, 0.5, 0.5], ["N", "1b", 0.5, 0.5, 0.5], ["N", "3d", 0.5, 0, 0]], "relaxed_in": "r²SCAN", "starting_structure": "an ordered model of a disordered alloy, made by putting other elements into a structure from the Materials Project or the Crystallography Open Database and relaxing it with the learned potential PET-OMat"}, "ground_state": {"method": "r²SCAN", "program": "dft", "energy_above_hull_meV_per_atom": 37, "magnetic_order": "none"}, "notes_on_the_results": {"notes": ["Its heat of solution on Hf is 1.61 eV, counted from Si (space group Fd-3m). That is for the growth of the host that favours the solute most, with a chemical potential, counted from the element at 0 K, of −2.08 eV for Hf, in equilibrium with solid TiN from the Materials Project and solid Hf₁₁N₁₂ from OQMD. It would be 2.00 eV on Ti, 2.53 eV on N1 and 4.18 eV on N2, in the growth that favours each. So those differences aren't site preferences. In a growth in which the host is poorest in Hf, the Si prefers the site of Hf to that of Ti by 0.39 eV. In a growth in which the host is poorest in Ti, the Si prefers the site of Hf to that of Ti by 0.39 eV. In a growth in which the host is poorest in N, the Si prefers the site of N1 to that of Hf by 0.25 eV. At saturation the heat on Hf is 2.12 eV, with chemical potentials, counted from the elements at 0 K, of −0.07 eV for Si and −1.64 eV for Hf, in equilibrium with solid TiN from the Materials Project, solid HfSi from the Materials Project and solid Si₃N₄ from the Materials Project. The higher that is, the less dissolves. The host lies 37 meV per atom above its competing phases, which set the chemical potentials. Its own atoms' are on average that much higher, and one element's may be several times that, which would shift the heats.", "Relaxing moves the nearest atoms: 6 N by 0.20 Å inwards on average. By the cell's stress and the host's bulk modulus, each atom of Si would shrink the crystal by 9.7 Å³, or 96% of a mean atom's volume. For the fixed cell's strain, 0.07 eV has been taken off its energy there. For so large a misfit, larger cells changed the heats by up to 0.2 eV in our tests. No moment was put on the solute.", "The remaining notes are on the crystal's structure and ground state.", "Another structure of this formula, one from Alexandria in space group Cmmm, lies 6 meV per atom below the crystal."]}, "run_times": {"this_property": ["Choice of a supercell: 2 s on 16 vCPUs (AMD EPYC).", "r²SCAN single point, 11 runs: from 27 s (8 atoms, 1,944 k-points) to 4.3 min (72 atoms, 6×6×6 k-mesh) on 16 vCPUs (AMD EPYC), summing to 15 min.", "r²SCAN relaxation in a fixed cell, 8 runs (72 atoms, 3×3×3 k-mesh): from 22 s (4 steps) to 70 s (7 steps) on 16 vCPUs (AMD EPYC), summing to 5.7 min.", "Together these used 5.6 vCPU-hours.", "Its runs, timed or not, include those on the perfect crystal, but not any shared ones behind its elements' energies and its competing phases."]}}